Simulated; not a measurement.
{"formula": "Li2NiMn(PO4)2", "space_group": "P2_1/m", "property": "refractive index and optical absorption", "method": {"name": "r²SCAN+U by independent particles, moved to HSE06's gap, without excitons, local fields, phonons or spin–orbit coupling", "program": "dft", "known_error": "We have no test on magnets, and in our tests on 54 other crystals with direct gaps over 1.2 eV, it missed the refractive index measured below the gap by 3% on average."}, "notes": ["In a magnet one shift for all transitions is crude, and those within an ion's own shell, which colour many such crystals, are missing.", "The onsets share the error of HSE06's gap. In our tests on 44 magnetic insulators of 3d metals, HSE06 missed the measured gap, mostly an edge of absorption, by 0.7 eV on average, and was usually too wide.", "Coordinates of k are in the reciprocal axes of the conventional cell.", "The remaining notes are on the crystal's structure and ground state.", "In our tests on oxides, the gap in r²SCAN with a U missed measured ones by 0.5 eV on average, and was about as often too wide as too narrow.", "r²SCAN+U can choose the wrong magnetic order, or give one to a crystal that really has none."], "caution": "Some of these results are doubtful; see the notes after them.", "structure": {"cell": {"a": 4.706, "b": 5.978, "c": 10.249, "beta": 89.97}, "sites": [["Li", "2a", 0, 0, 0], ["Li", "2d", 0.5, 0, 0.5], ["Ni", "2e", 0.022, 0.25, 0.7201], ["Mn", "2e", 0.4783, 0.25, 0.2238], ["P", "2e", 0.5924, 0.25, 0.9018], ["P", "2e", 0.9177, 0.25, 0.4132], ["O", "2e", 0.2407, 0.25, 0.4103], ["O", "2e", 0.2684, 0.25, 0.8949], ["O", "2e", 0.7066, 0.25, 0.0426], ["O", "2e", 0.7911, 0.25, 0.5523], ["O", "4f", 0.2158, 0.5442, 0.658], ["O", "4f", 0.2663, 0.5465, 0.1673]], "relaxed_in": "r²SCAN+U (U = 2.4 eV on Ni and 1.7 eV on Mn)", "starting_structure": "a calculated one from the Materials Project"}, "values": {"refractive_index_at_long_wavelengths": 1.69, "electronic_permittivity": 2.86, "refractive_index_at_589_nm": 1.71, "refractive_index_at_589_nm_by_polarisation": {"along b": 1.7, "at 32° from c": 1.71, "at 32° from a": 1.71}, "birefringence_at_long_wavelengths": 0.014, "birefringence_at_589_nm": 0.013, "abbe_number": 58, "onset_of_direct_absorption_at_1_per_μm_eV": 4.35, "onset_above_band_gap_eV": 0.04, "onset_of_direct_absorption_at_10_per_μm_eV": 4.67, "direct_absorption_at_589_nm_per_μm": 0, "efficiency_of_an_ideal_solar_cell_0.5_μm_thick_by_direct_absorption_percent": 0.0}, "ground_state": {"method": "r²SCAN+U", "program": "dft", "energy_above_hull_meV_per_atom": 4, "magnetic_order": "antiferromagnetic"}, "notes_on_the_results": {"notes": ["Every transition is moved up by 1.22 eV, which makes the least direct gap 4.35 eV, as in HSE06. The band gap in HSE06 is 4.31 eV, and without phonons nothing is absorbed between the two.", "The transition across r²SCAN+U's least direct gap, at the zone-boundary point k = (0.5, 0.5, 0), is weak: its Kane energy 2|p|²/m is 0.02 eV, as a mean over polarisations. No transition at that point up to 3.0 eV higher has a mean Kane energy of 1 eV.", "Some polarisation reaches 1 per μm at 4.35 eV, but from 5.09 to 5.48 eV none does, and only at 5.60 eV do they all. The first polarisation lies at 26° from a and the last at 35° from c, 81° apart. In between, the strongest absorption falls back to 0.00 per μm, at 5.24 eV.", "Up to 11 eV, the mean ε₂, smoothed by 0.1 eV, has peaks of 0.41 at 4.7 eV and 0.72 at 7.4 eV.", "A weaker band lies below the main absorption, and the onset at 1 per μm may be either's."]}, "run_times": {"this_property": ["HSE06 single point with band energies (28 atoms, 16 k-points, bands at 6 k-points, spin-polarised): 45 s on 16 vCPUs (AMD EPYC 9R45).", "r²SCAN+U single point with independent-particle optics (28 atoms, 140 k-points, 70-point k-mesh for the optics, 187 bands, k·p interpolation between the k-points, spin-polarised): 2.5 min on 16 vCPUs (Intel Xeon).", "r²SCAN+U single point with independent-particle optics (28 atoms, 140 k-points, 1 k-point for the optics, 60 empty bands, spin-polarised): 1.8 min on 16 vCPUs (Intel Xeon).", "Together these used 80 vCPU-minutes."]}}